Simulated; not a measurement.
{"formula": "GdVO4", "space_group": "I4_1/amd", "property": "relaxed structure and ground state", "method": {"name": "PBE0", "program": "dft", "in_general": "The crystal is relaxed with density functional theory in a plane-wave PAW code, using PBE0, a hybrid functional with a quarter of exact exchange, with spin. DFT starts from a learned potential's guess (PET-MAD or PET-OMat) where that lies near the starting structure, and from the starting structure too where the guess goes far. A few collinear magnetic orders are tried wherever a moment survives, and the relaxation keeps the starting symmetry unless such an order lowers it. All this is at 0 K, for perfectly ordered crystals, without zero-point energy, spin–orbit coupling, a Hubbard U or long-range dispersion forces. Here r²SCAN relaxes each crystal first and searches its magnetic orders. PBE0 then relaxes it again on a coarser k-mesh, and its energy is corrected to the usual mesh by the change that r²SCAN shows between the two. In HSE06, where we tested it, that leaves an error of about 2 meV per atom in an insulator, and up to 20 in a metal. Where both functionals give a crystal no moments and a gap of over 0.15 eV, and r²SCAN shows that the coarser mesh displaces its structure, that is corrected in the same way."}, "structure": {"origin_choice": 2, "cell": {"a": 7.22, "c": 6.325}, "sites": [["Gd", "4a", 0, 0.75, 0.125], ["V", "4b", 0, 0.25, 0.375], ["O", "16h", 0, 0.069, 0.2041]], "relaxed_in": "PBE0", "starting_structure": "a measured one from the Crystallography Open Database", "before_relaxation": {"space_group": "I4_1/amd", "origin_choice": 2, "cell": {"a": 7.19, "c": 6.33}, "sites": [["Gd", "4a", 0, 0.75, 0.125], ["V", "4b", 0, 0.25, 0.375], ["O", "16h", 0, 0.06, 0.225]]}}, "values": {"volume_Å3_per_atom": 13.74, "density_g_per_cm3": 5.48, "band_gap_eV": 5.39, "least_direct_gap_eV": 5.39, "magnetic_order": "antiferromagnetic", "net_spin_moment_μB_per_formula_unit": 0.0, "largest_atomic_spin_moment_μB": 6.89}, "measured": ["Measured at an unlisted temperature: a = 7.190 Å and c = 6.330 Å (Milligan and Vernon, Journal of Physical Chemistry 56, 145, 1952; COD 1527824). The relaxed volume is 0.8% larger. In the measured cell, the relaxed fractional coordinates put every atom within 0.15 Å of its measured place."], "notes_on_the_results": {"notes": ["Relaxed GdVO₄: space group I4_1/amd, 12 atoms in the primitive cell, 13.74 Å³ per atom, 5.48 g/cm³", "Neighbours: Gd has 8 O (4 at 2.36 and 4 at 2.46 Å) [distorted GdO₈ triangular dodecahedron]. V has 4 O at 1.70 Å [VO₄ tetrahedron, angles 101 to 114°]. O has 1 V at 1.70 Å and 2 Gd at 2.36 and 2.46 Å. The shortest Gd–V distance is 3.16 Å, Gd–Gd 3.94 Å and V–V 3.94 Å.", "DFT ends in this structure both from the starting structure and from a learned potential's guess. Those two relaxations were in r²SCAN, from whose result PBE0 went on.", "Formation energy: −3.134 eV per atom, from ferromagnetic hcp Gd (space group P6_3/mmc), bcc V (space group Im-3m) and O₂ molecules.", "Magnetism: undecided, since PBE0 can't rank its best parallel and opposed orders. The results here are for the one that is antiferromagnetic, with no net moment. Spins are opposed in all of the Gd–Gd pairs at 3.94 Å. The spins form alternating (110) layers, 2.6 Å apart. The moments within atomic spheres, whose radii are about 0.4 of each atom's shortest bond and so grow with it, are Gd ±6.89 μB. r²SCAN searched the magnetic orders from six collinear starts, and its best with opposed spins was then relaxed in PBE0, as were parallel spins. In PBE0 it lies 0.8 meV per Gd below them, which is too little to rank them. The order that can't be ranked against this one has a net moment. In r²SCAN itself, the best order with opposed spins lies 1.3 meV per Gd below parallel spins.", "r²SCAN had relaxed the crystal to 13.75 Å³ per atom.", "Band gap (PBE0): 5.39 eV, direct, at Γ. On this structure r²SCAN's gap is 3.47 eV, and direct."]}, "run_times": {"this_calculation": ["r²SCAN single point, 14 runs (spin-polarised): from 5 s (12 atoms, 4×4×4 k-mesh) to 25 s (12 atoms, 6×6×6 k-mesh) on 4 vCPUs, summing to 3.1 min.", "r²SCAN relaxation, 2 runs (12 atoms, spin-polarised, 6 steps): 19 s (4×4×4 k-mesh) and 19 s (32 k-points) on 4 vCPUs (Intel Xeon).", "PBE0 single point, 2 runs (12 atoms, 3×3×3 k-mesh, spin-polarised): 12 to 24 s each on 16 vCPUs (AMD EPYC).", "PBEsol+U single point, 2 runs (12 atoms, 3×3×3 k-mesh, spin-polarised): 3 to 9 s each on 4 vCPUs (AMD EPYC).", "PBE0 single point, 2 runs (12 atoms, 3×3×3 k-mesh, spin-polarised): 30 to 35 s each on 16 vCPUs (AMD EPYC).", "PBE0 relaxation, 2 runs (12 atoms, 3×3×3 k-mesh, spin-polarised, 6 steps): 57 to 78 s each on 16 vCPUs.", "r²SCAN single point with band energies (12 atoms, 6×6×6 k-mesh, bands at 60 k-points, spin-polarised): 12 s on 16 vCPUs (AMD EPYC).", "r²SCAN single point with band energies, 2 runs (12 atoms, 6×6×6 k-mesh, spin-polarised): 18 s (bands at 9 k-points) and 18 s (bands at 10 k-points) on 4 vCPUs (AMD EPYC).", "PBE0 single point with band energies (12 atoms, 3×3×3 k-mesh, bands at 1 k-point, spin-polarised): 44 s on 16 vCPUs (Intel Xeon).", "Together these used 96 vCPU-minutes."]}}